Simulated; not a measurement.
{"formula": "ZrRuP", "space_group": "Pnma", "property": "surface energy and work function", "of": {"face": "(1 0 0)", "termination": "Zr, with Ru at 0.83 Å beneath it as cut"}, "method": {"name": "r²SCAN on a slab", "program": "dft", "known_error": "In our r²SCAN tests, work functions were 0.2 eV too low on average and up to 0.7 (37 faces of 16 crystals), and five elements' mean surface energies within 21% of measurement; compounds' are untested."}, "notes": ["The surface stress is rough: in our test on one face of a metal, it went from 0.8 to 1.9 N/m with the mesh and the thickness.", "The cut breaks 21.1 Zr–Ru (2.92 to 2.98 Å), 14.1 Zr–P (2.77 Å), 14.1 Zr–Zr (3.31 to 3.38 Å), 7.0 Ru–P (2.46 Å) and 7.0 Ru–Ru (2.89 Å) bonds per nm², for the two new faces together.", "The slab is bare and stoichiometric. A learned potential (PET-OMat) chose its cut and starting positions, from which r²SCAN relaxed it. A reconstruction may have been missed, and no other thickness was tried."], "caution": "The crystal's structure or ground state is in some doubt; see the notes after the results.", "structure": {"cell": {"a": 6.452, "b": 3.88, "c": 7.314}, "sites": [["Zr", "4c", 0.0214, 0.25, 0.1821], ["Ru", "4c", 0.1505, 0.25, 0.5608], ["P", "4c", 0.2758, 0.25, 0.8796]], "relaxed_in": "r²SCAN", "starting_structure": "a calculated one from the Materials Project", "slab": {"atoms": 24, "thickness_A": 12.9, "surface_cell": {"a": 3.88, "b": 7.31, "gamma": 90.0}}}, "values": {"surface_energy_J_per_m2": 2.37, "work_function_eV": 2.82, "tensile_surface_stress_averaged_over_directions_N_per_m": -0.4, "outer_atoms_move_out_from_slab_middle_A": {"Zr": -0.23}}, "ground_state": {"method": "r²SCAN", "program": "dft", "energy_above_hull_meV_per_atom": 0, "magnetic_order": "none"}, "notes_on_the_results": {"notes": ["The remaining notes are on the crystal's structure and ground state.", "Learned potentials relaxed some other structures of this formula and put them higher, and DFT didn't calculate them, so one may still be lower."]}, "run_times": {"this_property": ["The learned potential PET-OMat, first guess at the structure, which DFT may not use (12 atoms): 12 s on 4 vCPUs (Intel Xeon).", "The learned potential PET-OMat, screening and relaxations of candidate slabs, 3 runs (at most 112 atoms): from 35 s (1 face) to 2.2 min (13 faces) on 16 vCPUs, summing to 3.6 min.", "r²SCAN relaxation in a fixed cell, 3 runs (cell with vacuum): from 30 s (24 atoms, 50 k-points, 7 steps) to 77 s (60 atoms, 20 k-points, 6 steps) on 16 vCPUs (AMD EPYC), summing to 2.3 min.", "r²SCAN single point, 6 runs: from 17 s (12 atoms, 1,134 k-points) to 93 s (60 atoms, 48 k-points, cell with vacuum) on 16 vCPUs (AMD EPYC), summing to 3.8 min.", "Together these used 2.6 vCPU-hours.", "These runs were for 3 cuts of its faces together."]}}